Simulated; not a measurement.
{"formula": "C19H17NaO19Zn3", "space_group": "P1", "property": "band gap", "method": {"name": "HSE06, without phonons or spin–orbit coupling, but for the values that name the coupling", "program": "dft", "known_error": "In our tests on crystals other than halides to which it gave 4 to 6 eV, HSE06 missed 14 measured band gaps by 0.4 eV on average, nearly always too narrow, and 28 edges of absorption by as much, either way."}, "notes": ["Coordinates of k are in the reciprocal axes of the conventional cell."], "structure": {"cell": {"a": 7.628, "b": 9.357, "c": 9.714, "alpha": 61.25, "beta": 70.83, "gamma": 79.39}, "sites": [["Na", "1a", -0.0013, -0.0005, 0.0017], ["Zn", "1a", 0.2435, 0.3096, 0.8542], ["Zn", "1a", 0.4752, 0.5108, 0.4943], ["Zn", "1a", 0.7289, 0.7114, 0.1339], ["H", "1a", 0.0384, 0.6478, 0.1925], ["H", "1a", 0.0797, 0.6605, 0.0126], ["H", "1a", 0.1432, 0.4992, 0.4191], ["H", "1a", 0.1686, 0.781, 0.4266], ["H", "1a", 0.2392, 0.885, 0.7882], ["H", "1a", 0.2873, 0.2662, 0.3008], ["H", "1a", 0.3587, 0.5321, 0.0046], ["H", "1a", 0.3456, 0.7843, 0.2094], ["H", "1a", 0.3991, 0.6228, 0.1881], ["H", "1a", 0.5399, 0.6048, -0.0192], ["H", "1a", 0.6134, 0.2864, 0.9163], ["H", "1a", 0.6912, 0.7455, 0.6782], ["H", "1a", 0.7147, 0.1432, 0.2042], ["H", "1a", 0.7905, 0.2269, 0.5778], ["H", "1a", 0.9048, 0.3366, 1.0098], ["H", "1a", 0.9316, 0.52, 0.4793], ["H", "1a", 0.9102, 0.3383, 0.8423], ["C", "1a", 0.1972, 0.8673, 0.4602], ["C", "1a", 0.2051, 0.6372, 0.7298], ["C", "1a", 0.2047, 0.8143, 0.6189], ["C", "1a", 0.23, 0.0288, 0.3451], ["C", "1a", 0.2401, 0.0785, 0.1718], ["C", "1a", 0.2304, 0.9261, 0.6657], ["C", "1a", 0.2537, 0.0901, 0.5526], ["C", "1a", 0.2589, 0.1407, 0.3912], ["C", "1a", 0.2804, 0.2084, 0.6047], ["C", "1a", 0.6497, 0.3477, 0.7816], ["C", "1a", 0.6676, 0.8198, 0.3793], ["C", "1a", 0.7038, 0.9323, 0.4346], ["C", "1a", 0.7093, 0.8741, 0.5949], ["C", "1a", 0.7255, 0.0975, 0.3269], ["C", "1a", 0.7426, 0.9801, 0.6459], ["C", "1a", 0.7515, 0.2047, 0.3794], ["C", "1a", 0.7623, 0.3817, 0.266], ["C", "1a", 0.7549, 0.9207, 0.8156], ["C", "1a", 0.7638, 0.1454, 0.5378], ["O", "1a", 0.0168, 0.7143, 0.0825], ["O", "1a", 0.0384, 0.5682, 0.3853], ["O", "1a", 0.1961, 0.5827, 0.8772], ["O", "1a", 0.2216, 0.9732, 0.1328], ["O", "1a", 0.2217, 0.5404, 0.6664], ["O", "1a", 0.2442, 0.1616, 0.7561], ["O", "1a", 0.2686, 0.2283, 0.073], ["O", "1a", 0.3367, 0.3488, 0.4934], ["O", "1a", 0.4216, 0.6818, 0.2426], ["O", "1a", 0.4398, 0.533, 0.0632], ["O", "1a", 0.5218, 0.3534, 0.7212], ["O", "1a", 0.588, 0.6897, 0.4881], ["O", "1a", 0.7137, 0.4828, 0.3287], ["O", "1a", 0.7038, 0.7739, 0.9184], ["O", "1a", 0.7185, 0.8639, 0.2267], ["O", "1a", 0.806, 0.4045, 0.7012], ["O", "1a", 0.8157, 0.4337, 0.1158], ["O", "1a", 0.8126, 0.0111, 0.8507], ["O", "1a", 0.9606, 0.2807, 0.9394]], "relaxed_in": "r²SCAN+rVV10", "starting_structure": "a measured one from the Crystallography Open Database"}, "values": {"band_gap_eV": 4.73, "gap_type": "indirect, but nearly direct", "valence_top_at": "zone-boundary point k = (0, 0, 0.5)", "conduction_bottom_at": "zone-boundary point k = (0.5, 0, 0.5)", "least_direct_gap_eV": 4.76, "least_direct_gap_at": "zone-boundary point k = (0.5, 0.5, 0)", "band_gap_with_spin_orbit_eV": 4.73}, "ground_state": {"method": "r²SCAN+rVV10", "program": "dft", "energy_above_hull_meV_per_atom": 118, "band_gap_eV": 3.79, "magnetic_order": "none"}, "notes_on_the_results": {"notes": ["Spin–orbit coupling doesn't change the gap in r²SCAN on this structure, and so is taken not to change HSE06's."]}, "run_times": {"this_property": ["HSE06 single point with band energies (59 atoms, 12 k-points, bands at 7 k-points): 70 s on 16 vCPUs (AMD EPYC).", "r²SCAN single point, 2 runs (59 atoms): 18 s (3×3×3 k-mesh) and 39 s (80 k-points) on 16 vCPUs (AMD EPYC).", "r²SCAN single point with band energies, 2 runs (59 atoms, 3×3×3 k-mesh): 55 s (bands at 56 k-points) and 70 s (bands at 90 k-points) on 16 vCPUs (AMD EPYC).", "r²SCAN+SOC single point with band energies (59 atoms, 3×3×3 k-mesh, with a search for the band edges over many further k-points): 3.0 min on 16 vCPUs (AMD EPYC).", "Together these used 1.9 vCPU-hours.", "Of these, the runs added for a study of the band edges with spin–orbit coupling (methods run: r²SCAN, r²SCAN+SOC) used 96 vCPU-minutes.", "A calculation may also rest on runs that weren't added for it."]}}